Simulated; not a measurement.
{"formula": "NaPuAsO", "space_group": "P4/nmm", "property": "magnetic ground state among collinear orders", "method": {"name": "r²SCAN", "program": "dft", "known_error": "On compounds of Ce, Yb and the actinides in our tests, it told rightly whether a magnet has a net moment or is an antiferromagnet in 29 of 41, and gave moments to 30 of 43 that have no magnetic order."}, "notes": ["The moments are spins alone, and a site's is that within a sphere whose radius is about 0.4 of its atom's shortest bond.", "The values with spin–orbit coupling rest on a further run, with no atom moved and the spins started along c. All the others leave it out. A small change in an actinide's spin doesn't show that the coupling matters little.", "The polarisation is averaged over about 0.1 eV.", "A partly filled 5f shell has several states in r²SCAN, and a calculation can end in one that is up to 0.1 eV per atom above the lowest, with another gap and another ranking of the magnetic orders. In our tests, r²SCAN's volumes for metals with moments on plutonium ran from 6% too small to 10% too large.", "The moments on plutonium are the spins alone, without the orbital moment, which opposes the spin and is usually as large or larger. The real moments on plutonium, and their order, may be quite different, and in many such metals they vanish.", "r²SCAN can give a metal moments that are too large, or that the real one lacks, and can choose the wrong order."], "caution": "Some of these results are doubtful; see the notes after them.", "values": {"magnetic_order": "ferromagnetic", "kind_of_order_is_decided_in_this_method": false, "net_moment_μB_per_formula_unit": 4.03, "magnetisation_T": 0.62, "site_moments_μB": {"Pu": 3.94, "As": -0.27, "O": -0.06}, "spin_polarisation_at_fermi_level_percent": 74, "with_spin_orbit": {"sizes_of_spin_moments_μB": {"Pu": 3.75, "As": 0.22}, "net_spin_moment_μB_per_formula_unit": 3.91}, "without_it_on_the_same_k_points": {"sizes_of_spin_moments_μB": {"Pu": 3.94, "As": 0.25}, "net_spin_moment_μB_per_formula_unit": 4.06}, "list_of_orders_from_another_structure_or_filling": [{"order": "spins opposed in 1/4 of the Pu–Pu pairs at 3.70 Å, half at 3.95 Å and 1/4 at 7.87 Å", "energy_meV_per_magnetic_atom": -122}, {"order": "spins opposed in half of the Pu–Pu pairs at 3.70 Å, half at 3.95 Å and half at 7.87 Å", "energy_meV_per_magnetic_atom": -105}, {"order": "parallel spins", "energy_meV_per_magnetic_atom": 0}, {"order": "spins opposed in none of the Pu–Pu pairs at 3.70 Å, none at 3.95 Å and all at 7.87 Å", "energy_meV_per_magnetic_atom": 6.5}, {"order": "spins opposed in all of the Pu–Pu pairs at 3.70 Å, none at 3.95 Å and none at 7.87 Å", "energy_meV_per_magnetic_atom": 79}]}, "structure": {"origin_choice": 2, "cell": {"a": 3.951, "c": 9.709}, "sites": [["Na", "2a", 0.75, 0.25, 0], ["Pu", "2c", 0.25, 0.25, 0.3737], ["As", "2c", 0.25, 0.25, 0.7815], ["O", "2b", 0.75, 0.25, 0.5]], "relaxed_in": "r²SCAN", "starting_structure": "a calculated one from the Open Quantum Materials Database"}, "ground_state": {"method": "r²SCAN", "program": "dft", "energy_above_hull_meV_per_atom": 102}, "notes_on_the_results": {"notes": ["Opposed spins lay about as low or lower in the rougher runs, and that order may not have been relaxed in the structure by which parallel spins then gained, so the kind of order isn't decided.", "By their coarse meshes of k-points, the list's energies can be several meV off.", "This is the lowest state found from seven collinear starts. The list's distances and energies, per Pu, are from rougher runs with fewer k-points, on the structure to which parallel spins first relaxed. With the two compared states relaxed and with the full k-points, the best other state (spins opposed in all of the pairs at 3.70 Å, none at 3.95 Å and all at 7.87 Å) lies 13.6 meV per Pu higher. The list leaves out further states, from +77 up.", "Parallel spins gain 163 meV per Pu by a distortion that changes the crystal's symmetry, to which an opposed order led. Much of that gain may come from another filling of the f orbitals, and not from the atoms' moves.", "A distortion to a lower symmetry strains the crystal by up to 0.6% and shifts atoms by up to 0.06 Å, which is averaged out in the structure that is given. Before that averaging, Pu has 4 O (1 at 2.31, 2 at 2.32 and 1 at 2.35 Å).", "Another order, which lay 6.5 meV per Pu above parallel spins in the rougher runs, has no final run on this state's structure. So their lead may be smaller.", "The list is from before parallel spins gained 163 meV per Pu, so its differences hold much of that gain, and aren't couplings of the spins.", "It isn't a half-metal: the minority spin has a gap of 1.24 eV, but the Fermi level lies 0.12 eV below it. DFT can miss strong correlation in the 5f bands of plutonium, so the real states at the Fermi level may be quite different.", "Spin–orbit coupling takes the ground state's density of states at the Fermi level from 0.43 to 0.53 per eV per atom."]}}